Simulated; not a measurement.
{"formula": "ScAu8Ga2", "space_group": "P-1", "property": "Mössbauer parameters", "of": {"nucleus": "197Au"}, "method": {"name": "r²SCAN", "program": "dft", "known_error": "Those of linear gold(I) were 11 to 38% too small, and those of square-planar gold(III) up to 1.9 mm/s off, most of all where the measured one is near zero."}, "notes": ["Spin–orbit coupling is left out, which can move the gradients at and beside Au. In our tests it moved some heavy elements' by next to nothing, and Bi's in Bi₂Se₃ by over half.", "Where the asymmetry is near 1, the signs and Vzz's axis say little."], "structure": {"cell": {"a": 5.076, "b": 5.149, "c": 7.64, "alpha": 78.46, "beta": 83.46, "gamma": 78.9}, "sites": [["Sc", "1a", 0, 0, 0], ["Au", "2i", 0.0716, 0.4298, 0.1889], ["Au", "2i", 0.1545, 0.8552, 0.3688], ["Au", "2i", 0.3966, 0.8315, 0.7046], ["Au", "2i", 0.4616, 0.2742, 0.9191], ["Ga", "2i", 0.2903, 0.3592, 0.5793]], "relaxed_in": "r²SCAN", "starting_structure": "a calculated one from the Alexandria database"}, "values": {"sites": {"Au1": {"isomer_shift_mm_per_s": null, "quadrupole_splitting_mm_per_s": -0.59, "Vzz_1e21_V_per_m2": -5.1, "asymmetry": 0.73, "Vzz_axis": "at 42° to its shortest bond (to Ga)"}, "Au2": {"isomer_shift_mm_per_s": null, "quadrupole_splitting_mm_per_s": 0.62, "Vzz_1e21_V_per_m2": 5.55, "asymmetry": 0.52, "Vzz_axis": "at 60° to its shortest bond (to Ga)"}, "Au3": {"isomer_shift_mm_per_s": null, "quadrupole_splitting_mm_per_s": -1.12, "Vzz_1e21_V_per_m2": -9.47, "asymmetry": 0.85, "Vzz_axis": "at 76° to its shortest bond (to Ga)"}, "Au4": {"isomer_shift_mm_per_s": null, "quadrupole_splitting_mm_per_s": 0.91, "Vzz_1e21_V_per_m2": 8.43, "asymmetry": 0.27, "Vzz_axis": "at 51° to its shortest bond (to Ga)"}}}, "ground_state": {"method": "r²SCAN", "program": "dft", "energy_above_hull_meV_per_atom": 58, "magnetic_order": "none"}, "notes_on_the_results": {"notes": ["The parameters are for atoms at rest. Velocities are for the γ ray of 77.3 keV. The splitting has the sign of eQVzz, for the ground level's tabulated quadrupole moment Q of +547 mb (Stone, IAEA, INDC(NDS)-0833, 2021). A site's number counts its element's sites in the structure's order.", "At Au1 the isomer shift comes out as +1.16 mm/s.", "At Au2 the isomer shift comes out as +1.42 mm/s.", "At Au3 the isomer shift comes out as +0.73 mm/s.", "At Au4 the isomer shift comes out as +1.16 mm/s.", "By Löwdin's projections in the DFT code, Au2's d orbitals hold 9.66 electrons, and dxy + dx²−y² − (dxz + dyz)/2 − dz² is +0.01, with z along the axis of Vzz; Au3's d orbitals hold 9.69 electrons, and dxy + dx²−y² − (dxz + dyz)/2 − dz² is −0.03, with z along the axis of Vzz; Au4's d orbitals hold 9.69 electrons, and dxy + dx²−y² − (dxz + dyz)/2 − dz² is +0.01, with z along the axis of Vzz. These counts move charge from anions to cations, so they compare only between sites with like neighbours, and to about 0.03 electron. A positive imbalance makes Vzz more positive, but uneven p orbitals, which aren't counted, often outweigh it.", "The isomer shift is against a source in Pt, from the density at the nucleus by a straight line that is fitted to the measured shifts of 12 sites. It misses those by nearly a fifth of their range, so the shift isn't given as a value."]}, "run_times": {"this_property": ["r²SCAN single point with electric field gradients (11 atoms, 1,092 k-points): 56 s on 16 vCPUs (Intel Xeon).", "r²SCAN single point with electric field gradients on a coarser k-mesh as a check (11 atoms, 500 k-points): 54 s on 16 vCPUs (Intel Xeon).", "r²SCAN single point (11 atoms, 500 k-points): 84 s on 16 vCPUs (Intel Xeon).", "Together these used 52 vCPU-minutes."]}}